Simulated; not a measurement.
{"formula": "InPS4", "space_group": "P2_1/c", "property": "band gap", "method": {"name": "HSE06, without phonons or spin–orbit coupling, but for the values that name the coupling", "program": "dft", "known_error": "In our tests on 150 semiconductors to which it gave 1 to 4 eV, HSE06 missed the measured gap by 0.3 eV on average, and was up to about 1 eV too narrow in ionic ones."}, "notes": ["Coordinates of k are in the reciprocal axes of the conventional cell."], "caution": "The crystal's structure or ground state is in some doubt; see the notes after the results.", "structure": {"cell": {"a": 8.393, "b": 8.218, "c": 11.914, "beta": 134.8}, "sites": [["In", "4e", 0.1212, 0.0238, 0.3812], ["P", "4e", 0.1554, 0.2574, 0.6495], ["S", "4e", 0.1827, 0.7597, 0.982], ["S", "4e", 0.2351, 0.2146, 0.0224], ["S", "4e", 0.2814, 0.0446, 0.7764], ["S", "4e", 0.3035, 0.034, 0.2848]], "relaxed_in": "r²SCAN+rVV10", "starting_structure": "a guess, made by putting other elements into another crystal's structure, and relaxing or resizing it with learned potentials"}, "values": {"band_gap_eV": 2.89, "gap_type": "direct", "valence_top_at": "zone-boundary point k = (0.5, 0, −1)", "conduction_bottom_at": "zone-boundary point k = (0.5, 0, −1)", "least_direct_gap_eV": 2.89, "band_gap_with_spin_orbit_eV": 2.9}, "measured": ["Measured on InPS4 (I-4): band gap 3.44 eV."], "ground_state": {"method": "r²SCAN+rVV10", "program": "dft", "energy_above_hull_meV_per_atom": 24, "band_gap_eV": 2.16, "magnetic_order": "none"}, "notes_on_the_results": {"notes": ["The gap with spin–orbit coupling is HSE06's, plus the 0.01 eV that the coupling adds to the gap in r²SCAN on this structure.", "The remaining notes are on the crystal's structure and ground state.", "Another structure of this formula, a measured one (COD 2106498) in space group I-4, lies 23 meV per atom below the crystal."]}, "run_times": {"this_property": ["HSE06 single point with band energies (24 atoms, 3×3×3 k-mesh, bands at 7 k-points): 24 s on 32 vCPUs (AMD EPYC).", "r²SCAN single point (24 atoms, 3×3×3 k-mesh): 16 s on 4 vCPUs (AMD EPYC).", "r²SCAN single point (24 atoms, 90 k-points): 12 s on 16 vCPUs (AMD EPYC).", "r²SCAN single point with band energies, 2 runs (24 atoms, 3×3×3 k-mesh): 10 s (bands at 17 k-points) and 14 s (bands at 54 k-points) on 16 vCPUs (AMD EPYC).", "r²SCAN+SOC single point with band energies (24 atoms, 3×3×3 k-mesh, with a search for the band edges over many further k-points): 24 s on 16 vCPUs (AMD EPYC).", "Together these used 30 vCPU-minutes.", "Of these, the runs added for a study of the band edges with spin–orbit coupling (methods run: r²SCAN, r²SCAN+SOC) used 17 vCPU-minutes.", "A calculation may also rest on runs that weren't added for it."]}}